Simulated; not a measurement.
{"formula": "Sb3O2S3", "space_group": "I4/mmm", "property": "relaxed structure and formation energy", "method": {"name": "r²SCAN+rVV10", "program": "our DFT code", "known_error": "On layered crystals in our tests, it missed measured formation enthalpies by 0.08 eV per atom and volumes by 1.9% on average. Its competing phases and elements may have used any of our builds. Put on one zero, their energies agreed within 0.13 meV per atom in nine of ten, but about one magnetic run in fifty ended in another state."}, "notes": ["A learned potential took the relaxation's first steps, and DFT finished it. No distortion of lower symmetry was looked for, except any that an order of spins or orbitals brings, so the crystal may be unstable against one.", "The values with spin–orbit coupling rest on a further run, with no atom moved. All the others leave it out. In our tests on six compounds, our DFT code and VASP differed by 0.01 eV per atom on average in the coupling's effect on the formation energy.", "The hull is built from a list of measured and predicted phases of these elements, in the same method. Most of those were relaxed by a learned potential and then loosely by DFT, which in a few left the potential's cell as it was.", "A label such as Sb1 counts that element's sites, in the structure's order.", "The formation energy is relative to rhombohedral Sb, O₂ molecules and orthorhombic S₈.", "Our list of phases has no other structure of this formula, so none was compared."], "caution": "Some of these results are doubtful; see the notes after them.", "structure": {"cell": {"a": 3.828, "c": 41.307}, "sites": [["Sb", "4e", 0, 0, 0.0562], ["Sb", "4e", 0, 0, 0.2055], ["Sb", "4e", 0, 0, 0.3846], ["O", "8g", 0, 0.5, 0.0858], ["S", "4e", 0, 0, 0.1472], ["S", "4e", 0, 0, 0.2881], ["S", "4e", 0, 0, 0.4752]], "relaxed_in": "r²SCAN+rVV10", "before_relaxation": {"source": "a guess, made by putting other elements into another crystal's structure, and relaxing or resizing it with learned potentials", "space_group": "I4/mmm", "cell": {"a": 3.843, "c": 42.116}, "sites": [["Sb", "4e", 0, 0, 0.0559], ["Sb", "4e", 0, 0, 0.2033], ["Sb", "4e", 0, 0, 0.386], ["O", "8g", 0, 0.5, 0.0848], ["S", "4e", 0, 0, 0.146], ["S", "4e", 0, 0, 0.2896], ["S", "4e", 0, 0, 0.4756]]}}, "values": {"formation_energy_eV_per_atom": -0.679, "energy_above_hull_meV_per_atom": 110, "cohesive_energy_eV_per_atom": 3.59, "band_gap_eV": 0.0, "states_at_fermi_level_per_eV_per_atom": 0.014, "unenhanced_sommerfeld_coefficient_mJ_per_K2_per_mol_of_atoms": 0.03, "density_g_per_cm3": 5.42, "volume_Å3_per_atom": 18.91, "magnetic_order": "none", "formation_energy_with_spin_orbit_eV_per_atom": -0.665, "band_gap_with_spin_orbit_eV": 0.0, "states_at_fermi_level_with_spin_orbit_per_eV_per_atom": 0.018, "dimensions_of_bonding": 2, "is_polar": false, "nearest_neighbours_Å": {"S–S": 2.05, "Sb–O": 2.27, "Sb–S": 2.41}, "neighbours": {"Sb1 and Sb3": "4 O at 2.27 Å and 4 S at 3.00 to 3.01 Å", "Sb2": "5 S (1 at 2.41 and 4 at 2.72 Å) [SbS₅ square pyramid]", "O": "4 Sb at 2.27 Å", "S1": "5 Sb (1 at 2.41 and 4 at 3.01 Å)", "S2": "4 Sb at 2.72 Å", "S3": "1 S at 2.05 Å and 4 Sb at 3.00 Å"}, "shortest_distances_of_other_pairs_Å": {"Sb–Sb": 3.65}, "lowest_mixture_of_other_formulas": [{"formula": "Sb2S3", "space_group": "Pnma", "share_of_atoms": 0.625, "formation_energy_eV_per_atom": -0.319, "structure_is_from": "the Materials Project"}, {"formula": "SbO2", "space_group": "C2/c", "share_of_atoms": 0.375, "formation_energy_eV_per_atom": -1.571, "structure_is_from": "the Materials Project"}], "energy_above_that_mixture_meV_per_atom": 110}, "notes_on_the_results": {"notes": ["The states at the Fermi level are averaged over about 0.1 eV. The mesh of k-points doesn't resolve so few, so they and the Sommerfeld coefficient are only rough.", "Through its 4 O and 4 S, Sb1 shares faces with 4 Sb, edges with 4 Sb, and corners with 4 Sb. Through its 5 S, Sb2 shares edges with 4 Sb, and corners with 8 Sb (Sb–S–Sb 116 to 169°). Through its 4 O and 4 S, Sb3 shares faces with 4 Sb, edges with 4 Sb, and corners with 8 Sb.", "The strongest bonds, judged by their lengths, form layers and separate S₂ groups, and the shortest contact between those is Sb–S at 3.00 Å.", "The relaxed crystal is itself among the listed phases, one built by analogy with a form of Bi₃O₂S₃.", "No moments survive from a start with parallel spins.", "Any gap is under 0.05 eV, as the valence and conduction bands touch or nearly do. They are at most 0.03 eV apart.", "With spin–orbit coupling any gap is at most 0.01 eV.", "Its bands, in r²SCAN+rVV10, touch or overlap only slightly, and that functional can close a real gap."]}, "run_times": {"relaxation_and_ground_state": ["The learned potential PET-MAD, first guess at the structure, which DFT may not use (16 atoms): 16 s on 4 vCPUs (AMD EPYC).", "Our DFT code, r²SCAN+rVV10 single point, 3 runs (16 atoms, 49 k-points): from 9 s (light settings) to 15 s (spin-polarised) on 4 vCPUs (AMD EPYC), summing to 37 s.", "Our DFT code, r²SCAN+rVV10 relaxation, 3 runs (16 atoms): from 9 s (121 k-points, 4 steps) to 11 s (324 k-points, 2 steps) on 16 vCPUs (AMD EPYC), summing to 31 s.", "Our DFT code, r²SCAN+rVV10 single point with band energies, 3 runs (16 atoms, 169 k-points): from 8 s (bands at 15 k-points) to 27 s (bands at 290 k-points) on 16 vCPUs (AMD EPYC), summing to 49 s.", "Our DFT code, r²SCAN+rVV10 single point with density of states (16 atoms, 81 k-points, 648-point k-mesh for the density of states): 12 s on 16 vCPUs (AMD EPYC).", "Our DFT code, r²SCAN+rVV10+SOC single point with density of states (16 atoms, 81 k-points, 648-point k-mesh for the density of states): 1.9 min on 16 vCPUs (AMD EPYC).", "Our DFT code, r²SCAN+rVV10+SOC single point with band energies (16 atoms, 81 k-points, bands at 10 k-points): 17 s on 16 vCPUs (AMD EPYC).", "Together these used 63 vCPU-minutes."]}}